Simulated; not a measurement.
{"material": "amorphous Sn₇₉Zn₂₁ oxide", "nominal_atomic_percent": {"O": 64.16, "Sn": 28.32, "Zn": 7.53}, "how_its_cells_were_made": "The learned potential PET-MAD-S 1.6 cooled 6 melts of about 99 atoms (starting temperature 3200 to 3800 K) at 71 to 84 K/ps, with its pressure corrected to DFT's, to 45% of their starting temperature, and then to 300 K in a few ps. VASP, in r²SCAN+rVV10 without spin, then relaxed each glass's atoms and volume at 0 K. Springs kept the hot anions from pairing. So fast a quench leaves more disorder than a real glass has, and the composition may really crystallise or unmix.", "cell": "Number 6 of 6. One cell's values scatter about the glass's.", "atoms_in_the_cell": {"O": 64, "Sn": 28, "Zn": 8}, "structure": {"method": "A learned potential's quench, last relaxed in r²SCAN+rVV10 by our DFT code.", "cubic_cell_side_angstrom": 10.793, "positions_angstrom": {"O": [[1.74, 3.57, 6.5], [8.16, 5.74, 8.31], [8.56, 10.16, 4.32], [10.12, 4.69, 1.57], [10.32, 5.72, 9.97], [9.35, 3.79, 6.8], [4.15, 7.63, 3.59], [1.68, 7.42, 5.0], [1.45, 0.16, 0.03], [7.52, 5.44, 1.45], [6.23, 7.55, 6.62], [6.52, 8.91, 8.84], [3.72, 7.8, 9.42], [1.25, 8.13, 0.19], [7.66, 3.55, 9.92], [10.61, 1.0, 8.16], [6.53, 4.71, 6.35], [1.49, 9.26, 8.32], [8.38, 2.73, 2.24], [7.51, 7.5, 3.41], [4.69, 6.18, 1.17], [2.07, 5.48, 9.59], [5.47, 2.87, 8.0], [8.15, 7.62, 10.16], [3.94, 3.87, 10.19], [4.11, 10.22, 8.55], [3.76, 5.04, 7.51], [6.82, 0.54, 1.57], [5.75, 6.0, 9.42], [7.17, 0.68, 9.66], [5.61, 5.26, 3.82], [0.57, 5.96, 6.79], [8.51, 9.65, 7.34], [6.27, 8.89, 1.0], [8.17, 4.87, 4.11], [1.53, 9.37, 3.21], [3.56, 7.86, 6.51], [3.61, 1.09, 2.32], [0.05, 9.49, 5.82], [5.65, 10.18, 3.5], [9.74, 1.99, 0.22], [3.39, 3.77, 2.66], [9.94, 7.37, 1.39], [8.62, 7.04, 5.96], [3.96, 2.46, 5.22], [10.41, 7.0, 3.76], [0.44, 3.44, 8.73], [1.46, 2.93, 0.73], [4.64, 1.12, 10.64], [6.0, 0.48, 6.62], [3.52, 10.59, 5.22], [0.5, 3.54, 3.7], [2.55, 1.83, 8.9], [8.84, 9.73, 1.39], [9.25, 1.44, 5.67], [6.56, 2.43, 4.43], [0.15, 0.87, 2.67], [9.75, 9.7, 9.81], [10.05, 7.74, 8.05], [5.84, 3.05, 1.34], [1.08, 1.38, 5.33], [1.98, 6.09, 1.97], [3.41, 9.44, 0.99], [3.11, 5.04, 4.8]], "Sn": [[10.47, 2.75, 2.04], [3.9, 5.93, 10.18], [2.22, 3.1, 4.5], [3.78, 2.68, 1.0], [3.77, 5.79, 2.94], [3.05, 8.83, 4.66], [0.68, 1.73, 9.9], [7.49, 9.5, 2.78], [2.52, 3.74, 8.52], [6.77, 3.83, 2.89], [4.96, 10.55, 1.44], [5.14, 0.9, 4.82], [10.54, 7.46, 5.71], [2.49, 6.12, 6.36], [5.33, 1.0, 8.67], [0.02, 2.46, 6.77], [7.94, 7.71, 7.87], [4.85, 8.45, 7.89], [2.53, 9.45, 9.96], [9.01, 6.11, 2.66], [10.23, 7.71, 10.18], [7.6, 2.02, 0.45], [6.63, 4.48, 8.45], [0.93, 7.74, 2.23], [7.78, 9.64, 10.47], [10.42, 0.22, 4.48], [6.92, 6.35, 5.06], [10.45, 9.83, 7.88]], "Zn": [[8.79, 4.88, 10.74], [6.48, 6.89, 0.54], [1.88, 0.07, 1.93], [8.05, 3.22, 5.54], [1.0, 5.01, 0.43], [7.84, 0.09, 6.1], [10.08, 5.13, 8.08], [4.8, 3.98, 5.99]]}}, "density": {"method": "The volume that VASP's r²SCAN+rVV10 gave after the learned potential's quench.", "known_error": "It was 4% from the measured density (root mean square) in 45 oxide glasses and dense films.", "g_per_cm3": 6.43}, "thermal_conductivity": {"method": "Calculated by the harmonic theory of Allen and Feldman, in r²SCAN+rVV10 without spin, by our plane-wave PAW DFT code. That relaxed the cell's atoms again at its volume, to 0.003 eV/Å, and found its force constants by perturbation theory, at 500 eV and Γ. They were interpolated to 4×4×4 wavevectors, with the long-ranged forces of the Born charges. A mode's diffusivity sums its couplings to the others by the heat flux, and we gave that sum's delta function a Gaussian's standard deviation of 1 meV, which is four spacings of the lower half of the modes. The modes have Bose–Einstein statistics, and the structure is frozen at every temperature. Anharmonicity, the long free paths of sound waves, any electrons' heat and a film's interfaces are left out.", "known_error": "It usually reads low, and it failed its check on films. For about 55 bulk oxide glasses at room temperature, it gave a median 0.8 of the measured value, and 0.65 to 1.1 for eight in ten. About a quarter of those were measured as diffusivities, which we multiplied by our own heat capacities. For 19 oxide and nitride films the median was 0.8 too, but that range was 0.5 to 1.6, and it predicted the changes between one laboratory's films no better than assuming none. In–Zn and In–Ga–Zn oxides read 0.45 to 0.75, and no oxide of Hf or Zr could be checked. Other temperatures are nearly unchecked, and the cold values can be much lower still, as Si₃N₄'s was at 100 K.", "at_300_k_w_per_m_k": 0.823, "along_x_y_and_z_at_300_k_w_per_m_k": [0.861, 0.799, 0.811], "by_temperature_w_per_m_k": {"100 K": 0.451, "150 K": 0.599, "200 K": 0.702, "250 K": 0.773, "300 K": 0.823, "400 K": 0.885, "500 K": 0.919, "600 K": 0.939}}, "dielectric_response": {"method": "Perturbation theory in r²SCAN+rVV10 by our DFT code, on a shifted 2×2×2 mesh, with the ions' part from the harmonic modes at Γ. One soft mode can dominate that part in a cell.", "known_error": "These weren't themselves checked against measurements. In 356 oxide cells both constants were a median 2% above those of a method in VASP, whose static constant erred by about 25% against measured oxides. That one was 1.6 to 1.8 times too high for five of nine films with much La or Zr, and only 0.4 to 0.6 of the four highest measured constants, those of Nb₂O₅, SrTa₂O₆, LaLuO₃ and a bismuth borate.", "electronic_dielectric_constant": 4.35, "static_dielectric_constant": 16.6, "mean_born_charges_e": {"O": -2.07, "Sn": 4.09, "Zn": 2.27}}, "run_times": ["r²SCAN+rVV10 relaxation, perturbation theory with a field and Allen–Feldman sums in our DFT code (100 atoms): 879 s on 16 vCPUs (AMD EPYC)."]}